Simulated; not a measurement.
{"formula": "Pb3O2(TeO3)", "space_group": "Cmc2_1", "property": "spin–orbit splittings at the band edges", "method": {"name": "r²SCAN with spin–orbit coupling", "program": "dft", "known_error": "In our tests on 11 semiconductors with no atom heavier than tellurium, r²SCAN's split-off energies were typically 5% under the measured ones (in Carrier and Wei, arXiv:cond-mat/0403409), while its gaps are usually too narrow, and its spin splittings have had only one test against measurement (Sakano et al., arXiv:1205.3005)."}, "notes": ["The bands, and so the gap, were made self-consistent with spin–orbit coupling, with no atom moved.", "Coordinates of k are in the reciprocal axes of the conventional cell.", "The remaining notes are on the crystal's structure and ground state.", "The gap in r²SCAN+rVV10 is typically 20 to 30% too narrow, by our tests."], "values": {"r²SCAN_gap_without_the_coupling_eV": 2.74, "r²SCAN_gap_with_the_coupling_eV": 2.7, "valence_top_at": "Γ", "conduction_bottom_at": "near k = (0.17, 0, 0.29)", "valence_spin_splitting_meV": 0, "valence_spin_splitting_coefficient_α_eV_Å": "under 0.05", "conduction_spin_splitting_meV": 56}, "structure": {"cell": {"a": 10.808, "b": 10.9, "c": 5.742}, "sites": [["Pb", "4a", 0, 0.1166, 0], ["Pb", "8b", 0.2404, 0.1116, 0.4913], ["Te", "4a", 0, 0.3737, 0.5546], ["O", "4a", 0, 0.2149, 0.4341], ["O", "8b", 0.1314, 0.004, 0.2242], ["O", "8b", 0.1332, 0.4394, 0.3849]], "relaxed_in": "r²SCAN+rVV10", "starting_structure": "a guess, made by putting other elements into another crystal's structure, and relaxing or resizing it with learned potentials"}, "ground_state": {"method": "r²SCAN+rVV10", "program": "dft", "energy_above_hull_meV_per_atom": 4, "magnetic_order": "none"}, "notes_on_the_results": {"notes": ["Without the coupling, neither edge is a threefold level that lies clear of the other bands, so no split-off energy is given.", "Spins at the valence edge: the band's two branches lie within 1 meV of each other. Near Γ they have no splitting that is linear in k, or one with a coefficient under 0.05 eV Å. The fit gives about 0.040, which is too small to be resolved here.", "Spins at the conduction edge: the band's two branches lie 56 meV apart, with their spins along [0 1 0]. The edge is a valley away from the k-points at which time reversal makes them meet, so it has no linear coefficient. Of such points the band comes nearest to the edge at the zone-boundary point k = (0.5, 0.5, 0), 115 meV higher, near which its branches part by 2αk, with α of 0.45 eV Å roughly along [3 2 0] and 0.16 across it."]}, "run_times": {"this_property": ["r²SCAN single point, 2 runs (18 atoms): 14 s (36 k-points) and 39 s (120 k-points) on 4 vCPUs (Intel Xeon).", "r²SCAN single point with band energies (18 atoms, 36 k-points, bands at 53 k-points): 15 s on 16 vCPUs (Intel Xeon).", "r²SCAN single point with band energies (18 atoms, 36 k-points, bands at 30 k-points): 40 s on 4 vCPUs (Intel Xeon).", "r²SCAN+SOC single point with band energies (18 atoms, 36 k-points, with a search for the band edges over many further k-points): 1.7 min on 16 vCPUs (Intel Xeon).", "Together these used 38 vCPU-minutes."]}}